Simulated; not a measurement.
{"formula": "Mg2Ag4Sn", "space_group": "Immm", "property": "electric field gradients and quadrupole couplings", "method": {"name": "r²SCAN", "program": "dft", "known_error": "In our tests on 74 crystals, 83 quadrupole couplings of various elements lay typically 10% from the measured ones, and within 25% four times in five, though small ones can be far off."}, "notes": ["The gradients are for atoms at rest. Vzz is the tensor's principal value of largest size. A coupling is the size of eQVzz/h, for the isotope's tabulated quadrupole moment Q (Stone, IAEA, INDC(NDS)-0833, 2021). A site's number counts its element's sites in the structure's order.", "Spin–orbit coupling is left out, which can move the gradients at and beside Sn. In our tests it moved some heavy elements' by next to nothing, and Bi's in Bi₂Se₃ by over half."], "caution": "Some of these results are doubtful; see the notes after them.", "values": {"sites": {"Mg": {"Vzz_1e21_V_per_m2": 0.36, "asymmetry": 0.67, "Vzz_axis": "along c", "isotope": "25Mg", "quadrupole_coupling_size_MHz": 1.75, "highest_NQR_line_MHz": 0.488}, "Ag1": {"Vzz_1e21_V_per_m2": 3.83, "asymmetry": 0.9}, "Ag2": {"Vzz_1e21_V_per_m2": 2.18, "asymmetry": 0.47}, "Sn": {"Vzz_1e21_V_per_m2": 17.0, "asymmetry": 0.51}}}, "structure": {"cell": {"a": 3.341, "b": 4.613, "c": 17.957}, "sites": [["Mg", "4i", 0, 0, 0.392], ["Ag", "4i", 0, 0, 0.1346], ["Ag", "4j", 0.5, 0, 0.2645], ["Sn", "2b", 0, 0.5, 0.5]], "relaxed_in": "r²SCAN", "starting_structure": "a calculated one from the Alexandria database"}, "ground_state": {"method": "r²SCAN", "program": "dft", "energy_above_hull_meV_per_atom": 73, "magnetic_order": "none"}, "notes_on_the_results": {"notes": ["At Ag1, Ag2 and Sn, a coarser mesh of k-points may change the gradient by up to a quarter, or by 0.04 × 10²¹ V/m² where it is small.", "Where the asymmetry is near 1, Vzz's sign and axis say little."]}, "run_times": {"this_property": ["r²SCAN single point with electric field gradients, 2 runs (7 atoms): 15 s (1,620 k-points) and 29 s (3,125 k-points) on 16 vCPUs (AMD EPYC)."]}}